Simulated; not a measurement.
{"formula": "Sn2SiF8", "space_group": "C2/m", "property": "Mössbauer parameters", "of": {"nucleus": "119Sn"}, "method": {"name": "r²SCAN+rVV10", "program": "dft", "known_error": "In our tests its isomer shifts missed 27 measured ones by 0.12 mm/s on average, and its splittings were typically a quarter off, and too large for tin(II)."}, "notes": ["The parameters are for atoms at rest. Velocities are for the γ ray of 23.87 keV. The splitting has the sign of eQVzz, for the excited level's tabulated quadrupole moment Q of −132 mb (Stone, IAEA, INDC(NDS)-0833, 2021).", "The isomer shift is against CaSnO₃ or SnO₂, from the density at the nucleus by a straight line that is fitted to the measured shifts of 27 sites. How well it ranks similar crystals hasn't been tested.", "Spin–orbit coupling is left out, which can move the gradients at and beside Sn. In our tests it moved some heavy elements' by next to nothing, and Bi's in Bi₂Se₃ by over half.", "The remaining notes are on the crystal's structure and ground state.", "The gap of a halide in r²SCAN+rVV10 is typically 25 to 35% too narrow, by our tests."], "structure": {"cell": {"a": 9.363, "b": 6.965, "c": 5.282, "beta": 105.7}, "sites": [["Sn", "4i", 0.3515, 0, 0.7142], ["Si", "2a", 0, 0, 0], ["F", "4i", 0.1092, 0, 0.7936], ["F", "4i", 0.402, 0, 0.1254], ["F", "8j", 0.1086, 0.1716, 0.1867]], "relaxed_in": "r²SCAN+rVV10", "starting_structure": "a calculated one from the Alexandria database"}, "values": {"sites": {"Sn": {"isomer_shift_mm_per_s": 3.89, "quadrupole_splitting_mm_per_s": 1.99, "Vzz_1e21_V_per_m2": -23.8, "asymmetry": 0.22, "Vzz_axis": "at 14° to its shortest bond (to F)"}}}, "ground_state": {"method": "r²SCAN+rVV10", "program": "dft", "energy_above_hull_meV_per_atom": 24, "magnetic_order": "none"}, "notes_on_the_results": {"notes": ["By Löwdin's projections, Sn's valence shell holds 1.82 s and 1.01 p electrons, of which the p orbital along the axis of Vzz holds 0.47 electrons, and the two across it 0.27 each on average. These counts move charge from anions to cations, so they compare only between sites with like neighbours, and to about 0.03 electron. In our tests an imbalance of under 0.2 electron followed the gradient poorly. In a few test crystals an s electron was worth about +3.6 mm/s of shift, and a p electron −0.4."]}, "run_times": {"this_property": ["r²SCAN+rVV10 single point with electric field gradients (11 atoms, 256 k-points): 7 s on 16 vCPUs (AMD EPYC).", "r²SCAN+rVV10 single point (11 atoms, 256 k-points): 10 s on 16 vCPUs (AMD EPYC).", "Together these used 4.5 vCPU-minutes."]}}